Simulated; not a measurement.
{"formula": "Cs2NaGdP2", "space_group": "Ibam", "property": "magnetic ground state among collinear orders", "method": {"name": "r²SCAN+rVV10", "program": "dft", "known_error": "On compounds whose moments are Gd's in our tests, it told rightly whether a magnet has a net moment or is an antiferromagnet in 74 of 88, and gave a net moment to 14 of the 68 antiferromagnets. Its competing phases and elements may have used any of our builds. Put on one zero, their energies agreed within 0.13 meV per atom in nine of ten, but about one magnetic run in fifty ended in another state."}, "notes": ["The moments are spins alone, and a site's is that within a sphere whose radius is about 0.4 of its atom's shortest bond.", "The gap in r²SCAN+rVV10 is typically 20 to 30% too narrow, by our tests."], "caution": "Some of these results are doubtful; see the notes after them.", "values": {"magnetic_order": "ferromagnetic", "kind_of_order_is_decided_in_this_method": false, "net_moment_μB_per_formula_unit": 7.0, "magnetisation_T": 0.41, "site_moments_μB": {"Gd": 7.02, "P": -0.06}, "list_of_orders": [{"order": "spins opposed in none of the Gd–Gd pairs at 3.55 Å, all at 7.08 Å and half at 8.73 Å", "energy_meV_per_magnetic_atom": -0.2}, {"order": "parallel spins", "energy_meV_per_magnetic_atom": 0}, {"order": "spins opposed in none of the Gd–Gd pairs at 3.55 Å, none at 7.08 Å and all at 8.73 Å", "energy_meV_per_magnetic_atom": 0.0}, {"order": "spins opposed in half of the Gd–Gd pairs at 3.55 Å, none at 7.08 Å and half at 8.73 Å", "energy_meV_per_magnetic_atom": 1.1}, {"order": "spins opposed in all of the Gd–Gd pairs at 3.55 Å, all at 7.08 Å and half at 8.73 Å", "energy_meV_per_magnetic_atom": 2.5}]}, "structure": {"cell": {"a": 7.077, "b": 15.966, "c": 7.101}, "sites": [["Cs", "8j", 0.2053, 0.1839, 0], ["Na", "4a", 0, 0, 0.25], ["Gd", "4b", 0.5, 0, 0.25], ["P", "8j", 0.2237, 0.4107, 0]], "relaxed_in": "r²SCAN+rVV10", "starting_structure": "a calculated one, made by putting other elements into a structure from the Materials Project or the Crystallography Open Database and relaxing it with the learned potential PET-OMat"}, "ground_state": {"method": "r²SCAN+rVV10", "program": "dft", "energy_above_hull_meV_per_atom": 0}, "notes_on_the_results": {"notes": ["By their coarse meshes of k-points, the list's energies can be several meV off.", "The magnetic order is undecided, since the lowest states are too close to rank with confidence. One of them has opposed spins and no net moment, and the values are for another.", "No state is clearly lower than this one, of those found from eight collinear starts. The list's distances and energies, per Gd, are from rougher runs with fewer k-points, on the structure relaxed from parallel spins. With the full k-points, and relaxed only where that promised a gain, the best other state lies 0.2 meV per Gd lower. That is so slight that parallel spins are shown by convention. The gap depends on the order: in r²SCAN+rVV10 and on the same k-points, another state, with opposed spins and no net moment, has a gap that is 0.16 eV wider. The list leaves out further states, from +1.3 up."]}}